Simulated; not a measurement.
{"formula": "Al2BiSb", "space_group": "I-42d", "property": "point defect", "of": {"defect": "Mg on Al's site"}, "method": {"name": "DD-RSH-CAM supercell at one k-point, with the atoms held where r²SCAN+rVV10 left them after a search in PBEsol, and corrected for its size", "program": "VASP 6.6.1, with our DFT code for the band gap and the permittivities, and pydefect 0.10.1 for the correction", "known_error": "Four deep acceptors' levels were 0.4 to 1.2 eV deeper than measured."}, "notes": ["Charges from +1 to −1 were calculated, in a supercell of 48 atoms whose images lie 11.7 Å apart. There, at one mean-value k-point, away from Γ, VASP relaxed seven defect structures with PBEsol, and then, with r²SCAN+rVV10, the best at each charge that the defect held. A relaxation stops, often at its first step in the second functional, once it is predicted to gain under 4 meV more in the first or 8 meV in the second, and that gain is counted. One that runs out of steps may have up to 50 meV left. The size correction (after Kumagai and Oba) uses a static permittivity of 13.4.", "Only the nearest neighbours are listed, so longer bonds may be left out.", "A shallow level's depth isn't the hybrid's own, since the model takes its mass and permittivity from the study in r²SCAN.", "The remaining notes are on the crystal's structure and ground state.", "The ground state's two gaps alone don't show whether spin–orbit coupling has inverted the bands.", "Without spin–orbit coupling, the gap in r²SCAN+rVV10 of a compound of Pb, Bi or Po can be far wider than the real one, as it is in PbTe and Bi₂Te₃.", "With spin–orbit coupling a gap in r²SCAN+rVV10 is usually too narrow, unless the bands are inverted, so it needn't be nearer the real one than the gap without."], "caution": "Some of these results are doubtful; see the notes after them.", "values": {"host_band_gap_eV": 1.35, "stable_charges": [0, -1], "transition_levels": [{"charges": "0/-1", "above_valence_band_eV": 0.03, "below_conduction_band_eV": 1.32, "kind": "shallow acceptor"}]}, "structure": {"cell": {"a": 6.247, "c": 12.489}, "sites": [["Al", "8d", 0.2591, 0.25, 0.125], ["Bi", "4a", 0, 0, 0], ["Sb", "4b", 0, 0, 0.5]], "relaxed_in": "r²SCAN+rVV10", "starting_structure": "a calculated one from the Alexandria database"}, "ground_state": {"method": "r²SCAN+rVV10", "program": "our DFT code", "energy_above_hull_meV_per_atom": 14, "magnetic_order": "none"}, "notes_on_the_results": {"notes": ["VASP then ran DD-RSH-CAM on two of the defect's structures and on the perfect cell, with the atoms held. Those are the states that were stable in r²SCAN or might become so, and the hybrid hasn't tested any other charge. The valence-band top is the perfect cell's highest level, moved by r²SCAN's step from its k-point to the true top, and the gap of 1.3 eV is DD-RSH-CAM's by our DFT code. These values leave out spin–orbit coupling, which narrows the ground state's gap by 0.39 eV. DD-RSH-CAM's share of exact exchange falls from 100% at short range to 8% at long range, which is the inverse of the crystal's electronic permittivity, and is half way between at 0.4 Å.", "As the Fermi level rises through the gap, the defect's charge goes from 0 to −1. (0/−1) is shallow: no deeper state of its hole was found, and a hydrogen-like model with a calculated band mass of 0.38 free-electron masses binds it by roughly 0.029 eV. No positive state was found to be stable in the gap.", "Counting from the valence-band top, the study from r²SCAN+rVV10's energies, in HSE06's gap of 1.3 eV, has (0/−1) shallow, about 0.029 eV from the valence-band top by a hydrogen-like model.", "At a charge of −1, it has 2 Sb at 2.74 Å and 2 Bi at 2.80 Å, where Al had 2 Sb at 2.67 Å and 2 Bi at 2.74 Å.", "In DD-RSH-CAM some of the charge is in a band at a charge of 0, so that state is left out.", "These further numbers aren't settled. A state at a charge of 0 isn't counted, since some of the charge is in a band. If it is counted, then by DD-RSH-CAM's own states, at 0 and −1, (0/−1) lies 0.19 eV above the valence-band top. The energy of so spread a hole depends on the cell. At its one k-point, the perfect crystal's highest filled level lies 0.16 eV below the valence-band top, and the hole gains up to 0.14 eV by exchange with itself."]}, "run_times": {"this_property": ["Our DFT code, r²SCAN DFPT permittivity and Born charges with their ground state (8 atoms, 5×5×5 k-mesh, 9×9×9 k-mesh for the density and further k-points of its own for the field's response): 66 s on 16 vCPUs (AMD EPYC).", "Our DFT code, RPA@r²SCAN dielectric matrix at one q-point with its ground state (8 atoms, 4 k-points, 1,017 empty bands, 150 eV screening cutoff): 17 s on 16 vCPUs (AMD EPYC).", "Our DFT code, DD-RSH-CAM single point (8 atoms, 75 k-points): 3.7 min on 16 vCPUs (Intel Xeon).", "Our DFT code, DD-RSH-CAM's screened stand-in single point with band energies (8 atoms, 75 k-points, bands at 3 k-points): 69 s on 16 vCPUs (AMD EPYC).", "Our DFT code, r²SCAN single point, 2 runs (8 atoms): 5 s (36 k-points) and 8 s (147 k-points) on 4 vCPUs (AMD EPYC).", "Our DFT code, r²SCAN single point with band energies, 2 runs (8 atoms, 36 k-points): 6 s (bands at 14 k-points) and 10 s (bands at 49 k-points) on 4 vCPUs (AMD EPYC).", "Our DFT code, HSE06 single point with band energies (8 atoms, 75 k-points, bands at 3 k-points): 60 s on 16 vCPUs (AMD EPYC).", "Our DFT code, r²SCAN single point with band energies (8 atoms, 75 k-points, bands at 4 k-points): 6 s on 4 vCPUs (AMD EPYC).", "Our DFT code, r²SCAN DFPT Γ-point phonons, permittivity and Born charges with their ground state (8 atoms, 5×5×5 k-mesh, 9×9×9 k-mesh for the density and further k-points of its own for the field's response): 75 s on 16 vCPUs (AMD EPYC).", "pydefect, finite-size charge corrections, 7 runs: 2 to 3 s each on 4 vCPUs (Intel Xeon), summing to 15 s.", "Its runs, timed or not, include those on the perfect crystal, and the semilocal search for the defect's structures."]}}